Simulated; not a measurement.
{"title": "an adsorbed WOF taking F from the terrace, and leaving as WOF₂, on W(110) with 4 F on the cell's terrace", "sort": "a metal adatom's uptake of a ligand, and its desorption", "process": "chemical etching, by neutral molecules or atoms in a vacuum, with no ions, light or solvent", "equation": "*WOF + *F → WOF₂(g)", "notation": "A star marks an atom or group that is bound to the metal, and (g) one molecule in the gas. The adatom is written with every ligand that touches it, whether or not that also touches the terrace.", "surface": "W(110), with one W adatom as *WOF, and 4 further F on the terrace in each cell (3.5 per nm²). A learned potential relaxed 240 arrangements, and DFT 3 of the lowest that have just those ligands on the adatom, a further F near it and a whole terrace. The lowest that kept those ligands and the terrace in DFT is used, and another form may be lower.", "series": [{"series": "A metal's adatom takes a ligand from the terrace and desorbs (the element that it takes: F; the atoms of that element that it already has: 1; its other ligands, which are O atoms: 1; the atoms of that element on the cell's terrace: 4)", "what_changes": "the metal and its face", "here": "W on W(110)"}, {"series": "A metal's adatom takes a ligand from the terrace and desorbs (the metal and its face: W on W(110); the atoms of that element that it already has: 1; its other ligands, which are O atoms: 1; the atoms of that element on the cell's terrace: 4)", "what_changes": "the element that it takes", "here": "F"}, {"series": "A metal's adatom takes a ligand from the terrace and desorbs (the metal and its face: W on W(110); the element that it takes: F; its other ligands, which are O atoms: 1; the atoms of that element on the cell's terrace: 4)", "what_changes": "the atoms of that element that it already has", "here": 1}, {"series": "A metal's adatom takes a ligand from the terrace and desorbs (the metal and its face: W on W(110); the element that it takes: F; the atoms of that element that it already has: 1; the atoms of that element on the cell's terrace: 4)", "what_changes": "its other ligands, which are O atoms", "here": 1}, {"series": "A metal's adatom takes a ligand from the terrace and desorbs (the metal and its face: W on W(110); the element that it takes: F; the atoms of that element that it already has: 1; its other ligands, which are O atoms: 1)", "what_changes": "the atoms of that element on the cell's terrace", "here": 4}], "method": {"slab": "The slab was cut from the bulk crystal, with 4 atomic layers. The lowest 2 are held at the bulk's places. For this record DFT relaxed all but the 32 held atoms of the slab's 71 (W₆₅OF₅), in a periodic cell of 10.95 by 10.95 Å at 109° (1.13 nm²) that is 22.5 Å high.", "dft": "Plane-wave PAW DFT, with a cutoff of 570 eV (around which the plane waves fade out), a 3×3 mesh of k-points centred on Γ, Gaussian smearing of 0.2 eV and a dipole correction. Each gas is one molecule in a box, at the same cutoff. Structures were converged on r²SCAN+rVV10's own forces, to 0.03 eV/Å unless a doubt says otherwise, by our optimiser, in which a learned potential only chooses the next point. Each energy is then a single point with a search for lower electronic states, magnetic ones included. The values in rev-vdW-DF2 and RPBE are such single points on r²SCAN+rVV10's structures, and not those methods' own minima or saddles. RPBE has no dispersion term, so can put a state that dispersion binds, as it does a large adsorbed molecule, far too high.", "search": "Paths were searched with the potential PET-MAD (PET-MAD-S 1.6, learned from r²SCAN without spin), with D3(BJ) added. From 4 choices of reacting atoms it relaxed 406 poses with the bonds half made, tried to climb from 57 of them to saddles, and drove the bonds from 40 other starts, and found 60 paths, repeats included. The choices were of these sorts: with F pulled along the terrace; with F pulled off the terrace. 9 of the lowest paths were then tried in DFT. The record gives the lowest, preferring those without side reactions. Each saddle has a negative curvature in DFT, and was followed down on both sides. A lower path, or another reaction altogether, may exist. Beside those counts, a second search from 67 new starts, with another learned potential, offered DFT three further paths. A further search with the first potential set a terrace's F down all around the group, and pulled it in from 8 places where it came to rest. That gave no path, or none that looked clearly better, for DFT to follow. Lastly, a learned potential tried 258 hops, turns and uptakes, in search of a lower route, with any minima that the terrace's symmetry or an exchange of like atoms relates taken as one. That gave none.", "zero_point_terms": "They are harmonic, from the vibrations of 9 atoms at and around the reacting bonds, with all the others held.", "warnings": "The optimiser's points go through the program's interface for dynamics, which can warn of a trajectory's energy whenever the search jumps to an unrelated structure. A real change of electronic state at a given structure shows against its single point, and is then listed as a doubt."}, "known_errors": ["This sort of step hasn't been checked against measurements. In a related check of 14 measured bonds of H, O, Cl and I atoms to metals, r²SCAN+rVV10 overbound by a mean 12% (28% in the four with a halogen), where RPBE erred by 5%.", "In 25 such steps whose site and path were searched again, from other seeds and harder, the barrier moved by a mean 0.09 eV (16%). It fell by 0.1 to 0.2 eV in four, and rose by 0.1 to 0.5 eV in six. ", "Energies are electronic ones, extrapolated to no smearing, with no zero-point, thermal or entropy terms and no spin–orbit coupling. They hold for this slab and coverage, and the slab's size wasn't varied for this case.", "The adatom stands for one that a step edge, an ion or earlier etching has supplied, and the cost of making it isn't included. Real metals often etch through a thicker reacted layer, or as dimers and trimers, which weren't calculated."], "doubts": ["The leaving molecule has an open shell, for which semilocal DFT without spin–orbit coupling is less sure. That bears only on the energies to the gas.", "Some of these results are doubtful; see the notes after them."], "reacting_bonds": {"mechanism_searched": "The adatom binds one more F, which may also stay bound to the terrace. The path ends at the adsorbed WOF₂, if that has a minimum, and the desorption is then given only as an energy.", "bonds_to_form": ["W65–F69"], "bonds_free_to_break_or_stay": ["W51–F69"]}, "outcome": "One saddle was found on the path. The step's largest rise is from the surface before the step to the products apart. At the path's end the new ligand is on 1 terrace atom.", "values": [{"quantity": "barrier", "definition": "The energy of the saddle less that of the surface before the step.", "eV": {"r²SCAN+rVV10": 0.73, "rev-vdW-DF2": 0.65, "RPBE": 0.5}, "agreement": "The slab's 2 methods with dispersion span 0.08 eV, or 11% of r²SCAN+rVV10's value.", "zero_point_term_to_add_eV": {"r²SCAN+rVV10": -0.01}}, {"quantity": "reverse barrier", "definition": "The energy of the saddle less that of the path's end.", "eV": {"r²SCAN+rVV10": 0.18, "rev-vdW-DF2": 0.14, "RPBE": 0.08}, "agreement": "The slab's 2 methods with dispersion span 0.04 eV, or 22% of r²SCAN+rVV10's value.", "zero_point_term_to_add_eV": {"r²SCAN+rVV10": -0.01}}, {"quantity": "largest rise", "definition": "Each method's own largest rise from one state to a later one, between the reactants and the products, among the states that it calculated. In r²SCAN+rVV10 it's from the surface before the step to the products apart.", "eV": {"r²SCAN+rVV10": 5.66, "rev-vdW-DF2": 5.14, "RPBE": 3.97}, "agreement": "The slab's 2 methods with dispersion span 0.52 eV, or 9% of r²SCAN+rVV10's value.", "zero_point_term_to_add_eV": {"r²SCAN+rVV10": -0.03}}, {"quantity": "reaction energy", "definition": "The energy of the products apart less that of the surface before the step. It's negative where the step releases energy. The surface after is the lowest of 3 relaxed forms.", "eV": {"r²SCAN+rVV10": 5.66, "rev-vdW-DF2": 5.14, "RPBE": 3.97}, "agreement": "The slab's 2 methods with dispersion agree on the sign, and span 0.52 eV, or 9% of r²SCAN+rVV10's value. RPBE, without dispersion, has the same sign as r²SCAN+rVV10.", "zero_point_term_to_add_eV": {"r²SCAN+rVV10": -0.03}}, {"quantity": "reaction energy before anything leaves", "definition": "The energy of the path's end less that of the surface before the step. The path's end may not be the adsorbed product's lowest form.", "eV": {"r²SCAN+rVV10": 0.55, "RPBE": 0.42}, "zero_point_term_to_add_eV": {"r²SCAN+rVV10": 0.0}}, {"quantity": "desorption energy of what leaves", "definition": "The energy of the products apart less that of the path's end. It includes the surface's relaxation afterwards, and no barrier to it was searched for. The path's end may not be the adsorbed product's lowest form.", "eV": {"r²SCAN+rVV10": 5.12, "rev-vdW-DF2": 4.62, "RPBE": 3.55}, "agreement": "The slab's 2 methods with dispersion agree on the sign, and span 0.50 eV, or 10% of r²SCAN+rVV10's value. RPBE, without dispersion, has the same sign as r²SCAN+rVV10.", "zero_point_term_to_add_eV": {"r²SCAN+rVV10": -0.03}}, {"quantity": "reaction energy to the lowest adsorbed product found", "definition": "The energy of the lowest adsorbed product found, less that of the surface before the step. It came from a later check, which compared the minima that DFT had already met with any new ones that a learned potential proposed and DFT relaxed. No path to it is given. In it the adatom is on 4 terrace atoms, and has O at 1.87 Å (on 2 terrace atoms), F at 1.88 Å (clear of the terrace) and F at 2.00 Å (on 1 terrace atom). r²SCAN+rVV10 chose that product, and in RPBE the path's end is lower.", "eV": {"r²SCAN+rVV10": 0.38, "rev-vdW-DF2": 0.48}}, {"quantity": "desorption energy from the lowest adsorbed product found", "definition": "The energy of the products apart less that of this adsorbed product. No barrier to it was searched for. r²SCAN+rVV10 chose that product, and in RPBE the path's end is lower.", "eV": {"r²SCAN+rVV10": 5.28, "rev-vdW-DF2": 4.66, "RPBE": 3.46}, "agreement": "The slab's 2 methods with dispersion agree on the sign, and span 0.62 eV, or 12% of r²SCAN+rVV10's value. RPBE, without dispersion, has the same sign as r²SCAN+rVV10."}], "rate_constants": {"about": "log₁₀ of rates in s⁻¹ over one saddle at one site, by harmonic transition-state theory. Each takes its method's energies, and r²SCAN+rVV10's quantum vibrations of the atoms that the zero-point terms cover, with those under 50 cm⁻¹ raised to that. The spread is that of the methods with dispersion. It isn't the whole error, since tunnelling, other paths, anharmonic motion and the other atoms' entropy are left out. None is given where a barrier is too low for the theory, or from a molecule that the method binds by under 3kT. They haven't been checked against measurements, and aren't rates of growth or etching.", "tables": [{"of": "From the surface before the step over the saddle. The products lie above this saddle, so the whole step can be far slower.", "rates": [{"celsius": 25, "log10_per_second": {"r²SCAN+rVV10": 0.4, "rev-vdW-DF2": 1.8, "RPBE": 4.3}, "spread_in_decades": 1.4}, {"celsius": 250, "log10_per_second": {"r²SCAN+rVV10": 5.8, "rev-vdW-DF2": 6.5, "RPBE": 8.0}, "spread_in_decades": 0.7}, {"celsius": 600, "log10_per_second": {"r²SCAN+rVV10": 8.6, "rev-vdW-DF2": 9.1, "RPBE": 9.9}, "spread_in_decades": 0.5}]}, {"of": "Backwards from the path's end over the saddle.", "rates": [{"celsius": 25, "log10_per_second": {"r²SCAN+rVV10": 9.8, "rev-vdW-DF2": 10.6, "RPBE": 11.6}, "spread_in_decades": 0.8}, {"celsius": 250, "log10_per_second": {"r²SCAN+rVV10": 11.2, "rev-vdW-DF2": 11.6, "RPBE": null}, "spread_in_decades": 0.4}, {"celsius": 600, "log10_per_second": {"r²SCAN+rVV10": 11.9, "rev-vdW-DF2": 12.2, "RPBE": null}, "spread_in_decades": 0.3}]}]}, "notes": ["In the surface after the step the other adsorbed F atoms are in the lowest arrangement that was relaxed for this record, so the energies to the gas include their rearranging."], "states": {"about": "All of these are r²SCAN+rVV10's, unless a key names another method. An atom's number is its place in the cell, and a bonded neighbour is any atom within about 1.3 times the sum of the covalent radii, which at a saddle can be a mere contact. Energies count from the surface before the step, with any arriving gas far away. An imaginary wavenumber is from DFT's curvature along a direction that the optimiser's model gave, so its size is a lower limit. Where a molecule has no bound empty level, its LUMO is a state of its box. A d band's centre is taken from 10 eV below the Fermi level to 5 eV above. The dipole is the whole cell's, and is positive where its positive end is on top.", "in_order": [{"state": "the surface before the step", "is": "a minimum", "energy_eV": 0.0, "lengths_Å": {"W65–F69": 4.33, "W51–F69": 2.11}, "bonded_neighbours_Å": {"W51": "F69 2.11, 10 W at 2.65 to 3.36", "W65": "O66 1.83, F67 1.87, W49 2.57, W54 2.58, W53 2.82, W50 3.08", "F69": "W51 2.11, W55 2.12"}, "bader_charges_e": {"W51": 0.24, "W65": 1.08, "F69": -0.72}, "work_function_eV": 5.23, "d_band_centres_from_the_fermi_level_eV": {"W51": -0.34, "W65": -0.22}, "dipole_e_Å": -0.09}, {"state": "the path's start", "is": "a minimum", "energy_eV": 0.0, "lengths_Å": {"W65–F69": 4.33, "W51–F69": 2.1}}, {"state": "the saddle", "is": "a saddle", "energy_eV": 0.73, "lengths_Å": {"W65–F69": 2.78, "W51–F69": 3.28}, "angles_deg": {"W51–F69–W65": 125}, "imaginary_wavenumber_per_cm": 82, "bonded_neighbours_Å": {"W51": "10 W at 2.60 to 3.20", "W65": "O66 1.80, F67 1.87, W49 2.61, W54 2.62, W53 2.81, W50 3.08", "F69": "W50 1.92"}, "bader_charges_e": {"W51": 0.0, "W65": 1.26, "F69": -0.69}, "work_function_eV": 5.52, "dipole_e_Å": -0.28, "other_bonds_since_the_reactants": "W50–F69 formed, and W55–F69 parted"}, {"state": "the path's end", "is": "a minimum", "energy_eV": 0.55, "lengths_Å": {"W65–F69": 2.1, "W51–F69": 3.66}, "bonded_neighbours_Å": {"W51": "10 W at 2.61 to 3.21", "W65": "O66 1.87, F67 1.89, F69 2.10, W54 2.59, W49 2.63, W53 2.80, W50 2.92", "F69": "W50 2.08, W65 2.10"}, "bader_charges_e": {"W51": -0.02, "W65": 1.41, "F69": -0.72}, "work_function_eV": 5.77, "dipole_e_Å": -0.43, "other_bonds_since_the_reactants": "W50–F69 formed, and W55–F69 parted"}, {"state": "the surface after the step", "is": "a minimum", "bonded_neighbours_Å": {"W51": "10 W at 2.61 to 3.21"}, "bader_charges_e": {"W51": -0.04}, "work_function_eV": 5.09, "dipole_e_Å": 0.0}, {"state": "the leaving gas", "is": "a molecule of WOF₂", "lengths_Å": {"W65–F69": 1.83}, "bonded_neighbours_Å": {"W65": "O66 1.67, F67 1.83, F69 1.83", "F69": "W65 1.83"}, "bader_charges_e": {"W65": 2.13, "F69": -0.64}, "homo_lumo_gap_eV": {"r²SCAN+rVV10": 2.27}}]}, "structures": {"about": "Positions in Å of the reacting groups and the atoms that hold them, with the vacuum along +z. The minima and saddles are r²SCAN+rVV10's. The slab is periodic in its plane, so two bonded atoms may be printed a cell apart.", "the path's start": "W49 3.65 5.14 12.65; W50 2.73 7.67 12.65; W51 1.76 10.23 12.69; W53 6.45 5.22 12.82; W54 5.45 7.77 12.64; W55 4.57 10.28 12.69; W65 4.66 6.37 14.67; O66 6.18 5.35 14.78; F67 3.53 7.18 15.92; F69 3.15 10.40 14.26", "the saddle": "W49 3.63 5.16 12.66; W50 2.75 7.75 12.85; W51 1.79 10.29 12.59; W53 6.46 5.22 12.78; W54 5.46 7.77 12.66; W55 4.55 10.32 12.61; W65 4.74 6.32 14.72; O66 6.22 5.30 14.77; F67 4.11 6.78 16.41; F69 2.46 7.92 14.75", "the path's end": "W49 3.62 5.14 12.61; W50 2.76 7.74 12.80; W51 1.80 10.27 12.60; W53 6.42 5.25 12.88; W54 5.49 7.79 12.61; W55 4.55 10.33 12.62; W65 4.62 6.46 14.66; O66 6.13 5.36 14.78; F67 4.55 6.72 16.53; F69 2.87 7.60 14.87"}, "notes_on_the_results": {"doubts": ["The single point of the leaving gas, whose energy is the one used, lies 0.07 eV below the run that made its structure, so the two are probably in different electronic states.", "The single point of the leaving gas has a largest force of 0.51 eV/Å."]}, "run_times": ["search for an adatom's site with the learned potential PET-MAD and D3(BJ), 2 runs (71 atoms): 685 to 740 s each on 16 vCPUs (AMD EPYC).", "r²SCAN+rVV10 relaxation, with the learned potential PET-MAD choosing the steps, 11 runs (67 to 71 atoms): 163 to 1,027 s each on 16 vCPUs (AMD EPYC, AMD EPYC 9755, Intel Xeon).", "r²SCAN+rVV10 single point, with a search for lower electronic states, 14 runs (67 to 71 atoms): 543 to 2,024 s each on 16 vCPUs (AMD EPYC, AMD EPYC 9755, Intel Xeon).", "r²SCAN+rVV10 relaxations of a molecule in the DFT code, from several shapes and spins (4 atoms): 680 s on 8 vCPUs (AMD EPYC).", "starts for a second search with the learned potential PET-MAD and D3(BJ), 2 runs (71 atoms): 194 to 333 s each on 8 vCPUs (AMD EPYC, Intel Xeon).", "searches for saddles and their ends with a learned potential, and not DFT, 7 runs (71 atoms): 31 to 105 s each on one shared H100.", "single points on a second search's paths with the learned potential PET-MAD and D3(BJ), 2 runs (71 atoms): 72 to 93 s each on 4 vCPUs (AMD EPYC, Intel Xeon).", "search for the step's paths with the learned potential PET-MAD and D3(BJ), 2 runs (71 atoms): 1,614 to 2,213 s each on 16 vCPUs (AMD EPYC, Intel Xeon).", "r²SCAN+rVV10 search for saddles and their ends in the DFT code, with the learned potential PET-MAD choosing the steps (71 atoms): 7,826 s on 16 vCPUs (Intel Xeon 6975P-C).", "relaxations with the learned potential PET-MAD and D3(BJ) (67 atoms): 308 s on 8 vCPUs (AMD EPYC).", "r²SCAN+rVV10 relaxation of a molecule in the DFT code, with the learned potential PET-MAD choosing the steps, 2 runs (4 atoms): 74 to 91 s each on 8 vCPUs (Intel Xeon).", "r²SCAN+rVV10 single point of a molecule in the DFT code, with a search for lower electronic states, 2 runs (4 atoms): 147 to 149 s each on 8 vCPUs (AMD EPYC, Intel Xeon).", "rev-vdW-DF2 single point of a molecule in the DFT code, with a search for lower electronic states (4 atoms): 48 s on 8 vCPUs (AMD EPYC).", "RPBE single point of a molecule in the DFT code, with a search for lower electronic states (4 atoms): 97 s on 8 vCPUs (AMD EPYC).", "rev-vdW-DF2 single point, with a search for lower electronic states, 2 runs (71 atoms): 455 to 526 s each on 16 vCPUs (AMD EPYC, Intel Xeon 6975P-C).", "RPBE single point, with a search for lower electronic states, 2 runs (71 atoms): 431 to 691 s each on 16 vCPUs (AMD EPYC, Intel Xeon Platinum 8488C).", "rev-vdW-DF2 single points on 3 structures in the DFT code, with a search for lower electronic states (71 atoms): 1,156 s on 16 vCPUs (Intel Xeon).", "RPBE single points on 3 structures in the DFT code, with a search for lower electronic states (71 atoms): 1,855 s on 16 vCPUs (AMD EPYC 9755).", "r²SCAN+rVV10 force constants by finite differences in the DFT code, 4 runs (67 to 71 atoms): 2,085 to 3,704 s each on 16 vCPUs (AMD EPYC, Intel Xeon).", "r²SCAN+rVV10 force constants by finite differences in the DFT code (4 atoms): 82 s on 8 vCPUs (AMD EPYC).", "search for paths from an adatom's other sides with the learned potential PET-MAD and D3(BJ) (71 atoms): 1,070 s on 16 vCPUs (Intel Xeon).", "relaxations with a learned potential, and not DFT (71 atoms): 1 s on one shared H100."]}